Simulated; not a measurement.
{"fragment": "N2H4", "formula": "H4N2", "covered_by": "acac*, 3 in the cell, or 1.9 a nm²", "abbreviations": {"acac": "acetylacetonate, C5H7O2"}, "face": "Ir(111)", "about": "Part of a network of reactions for the thermal atomic layer deposition of Ir on itself. The slab was cut from the crystal at rev-vdW-DF2's lattice (a = 3.859 Å), and is 11.1 Å thick, with its lowest 67% of atoms held. In rev-vdW-DF2's tests of this slab with Cl, CO and an adatom, a finer k-mesh than the energies' moved an energy of adsorption by up to 0.02 eV (1.0%), a wider cell (where the site was the same) by 0.05 eV (2.3%), and more held layers by 0.06 eV (2.9%), where the percentages are of those energies' mean size.", "method": "Plane-wave PAW DFT in our DFT code. rev-vdW-DF2 made the structures and vibrations, from starts that learned potentials proposed, and r²SCAN+rVV10, optB88-vdW and RPBE are single points on those structures. optB88-vdW is close kin to rev-vdW-DF2, so their agreement shows little. RPBE has no dispersion, so it binds large fragments too weakly, to the slab and to each other. A star marks what is adsorbed. Energies are electronic, with no zero-point energy unless they say so. PET-MAD ran with D3 dispersion. The slab is Ir150, with its lowest 100 atoms held, in a cell of 1.61 nm² by 30 Å, with a dipole correction. Its k-mesh is 2×2 shifted for structures and 3×3 shifted for energies, which are extrapolated from a Gaussian smearing of 0.2 eV. Each energy had a search for lower electronic states. rev-vdW-DF2's also tested for a magnet, and the other methods have spin only where it found one. In a bond or a structure the slab's atoms are marked (s) and the layer's (l), and z is from the slab's highest atom under the layer alone. Atoms count as bonded within 1.22 times the sum of their covalent radii plus 0.1 Å, and hollows of different stacking aren't told apart. Wavenumbers are with the slab held still, so by the reduced mass the stretch of a bond to one of its atoms is too low, by up to about half where that atom is much the lighter. The layer is held still too, so the stretch of a heavy atom's bond to one of its light atoms can be several times too low. The layer's copies are spectators, and whatever the equation names is added to them. Every structure has that same count, which stay whole on the slab but are arranged anew, and its energy is taken against the layer alone, as its own search arranged it, which needn't be the lowest way. What is added can squeeze the spectators into the rest of a small cell, which can cost more than on a wide face at this coverage. Only a metal atom that is added, bare or in a complex, may bond to spectators, and not if one of its ligands is their like. Any other bond to one counts as another species, and so as another step. Whether such a layer would form, or last at a process's temperature, isn't tested here.", "the_layer_alone_in_rev-vdW-DF2": {"copies_by_their_bonds": {"C to 1 Ir (×2); O to 1 Ir (×2)": 3}}, "known_errors": ["Against 9 binding energies of H, O and small molecules on Ru, Rh and Ir, derived from measurements, the mean absolute error was 0.33 eV (29% of the mean size) in rev-vdW-DF2, 0.49 (43%) in r²SCAN+rVV10, 0.33 (29%) in optB88-vdW and 0.29 (25%) in RPBE. In rev-vdW-DF2, all of them were too strong. RPBE's error is mostly that of NH₃ and two alkanes, which it binds too weakly or not at all. In rev-vdW-DF2, 7 differences between them of over 0.2 eV (0.61 on average) were 25% off, and 100% had the right sign. So rev-vdW-DF2 missed our pass mark (0.2 eV and 25%, with differences under 50% off and 85% right in sign). Trends between faces are barely tested. No measured case had a halogen, a precursor or a large ligand, or was on Mo or a compound.", "That check is of clean faces. Among spectators only two values were checked, water's binding among O on Ru and CO's barrier to burning among O on Rh (with 0.44 of a layer, against the measured 0.5), and the mean absolute error was 0.18 eV (20% of the mean size) in rev-vdW-DF2, 0.33 (37%) in r²SCAN+rVV10, 0.18 (21%) in optB88-vdW and 0.27 (30%) in RPBE. These are too few for a pass.", "A lower arrangement may exist. A fragment that is no step's reactant has seldom had such a start.", "Of 161 random states and tops on covered faces, a search twice as long from another seed found one lower by over 0.1 eV for 29 (18%), by 1.12 eV at most, and only a higher one for 25. It found one for 1 of the 2 that had none.", "In 14 random cases with no spin in the narrower cells, VASP's r²SCAN+rVV10 gave the saddles' heights over their two ends within 0.008 eV of this program's on average (1.0% of their mean size), and 0.04 eV at worst."], "search": "The learned potential PET-MAD relaxed 73 starts, and then 32 changes to the lowest. Another learned potential relaxed the lowest again. DFT relaxed 4 of the proposed structures.", "reaction": "N2H4(g) → N2H4*", "its_energy_eV": {"covered": {"rev-vdW-DF2": -1.59, "r²SCAN+rVV10": -1.81, "optB88-vdW": -1.61, "RPBE": -0.76, "range": "1.05 eV, 73% of their mean size (0.22 eV without RPBE)", "signs": "agree"}, "clean": {"rev-vdW-DF2": -1.73, "r²SCAN+rVV10": -1.99, "optB88-vdW": -1.65, "RPBE": -0.74}}, "rise_from_the_clean_face_eV": {"rev-vdW-DF2": 0.13, "r²SCAN+rVV10": 0.18, "optB88-vdW": 0.04, "RPBE": -0.02, "range": "0.20 eV, of values near zero (0.14 eV without RPBE)", "signs": "too near zero to tell"}, "in_rev-vdW-DF2": {"bonded": "N to 1 Ir", "bonded_on_the_clean_face": "N to 1 Ir (×2)", "bonds_to_the_slab_Å": {"N1–Ir(s)": [2.14]}, "own_bonds_Å": {"N1–H2": 1.04, "N1–H3": 1.03, "N1–N4": 1.45, "N4–H5": 1.03, "N4–H6": 1.03}, "bader_charge_e": 0.23, "bader_charges_e": {"N1": -0.66, "H2": 0.44, "H3": 0.39, "N4": -0.65, "H5": 0.35, "H6": 0.36}, "work_function_eV": {"the_layer_alone": 4.07, "with_it": 3.93}, "wavenumbers_cm-1": "57 102 154 241 289 443 680 901 1097 1132 1231 1432 1571 1612 3213 3239 3313 3359", "to_the_nearest_spectators_Å": ["H2–O(l) 2.08", "H6–H(l) 2.79", "H5–H(l) 3.18"], "structure_Å": "N1 0.00 0.00 2.11; H2 0.45 -0.90 2.34; H3 0.64 0.74 2.44; N4 -1.21 0.09 2.92; H5 -1.85 -0.60 2.49; H6 -1.62 1.00 2.66; Ir(s) -0.12 0.16 -0.01; O(l) 1.62 -2.56 1.90; H(l) -4.41 0.96 2.93; H(l) -3.55 -2.91 3.85"}, "notes": ["Some of the clean face's values are from a cell of another width."], "run_times": ["a search for a fragment's layers with the learned potential PET-MAD (276 atoms): 7,503 s on 16 vCPUs (AMD EPYC).", "anneals by molecular dynamics, and relaxations with a learned potential, and not DFT (192 atoms): 112 s on one shared H100.", "relaxations with a learned potential, and not DFT, 2 runs (192 to 198 atoms): 1 to 3 s each on one shared H100.", "rev-vdW-DF2 relaxation of a slab in our DFT code, 8 runs (192 to 198 atoms): 478 to 972 s each on 16 vCPUs (AMD EPYC, Intel Xeon).", "a run of our DFT code that needed more memory, 4 runs (192 to 198 atoms): 279 to 548 s each on 16 vCPUs (AMD EPYC, Intel Xeon).", "rev-vdW-DF2 single point on a slab in our DFT code, with a search for lower electronic states, 4 runs (192 to 198 atoms): 755 to 1,122 s each on 32 vCPUs (AMD EPYC).", "a search for a fragment's poses with the learned potential PET-MAD (156 atoms): 227 s on 16 vCPUs (AMD EPYC).", "a search for a fragment's poses among spectators with the learned potential PET-MAD (198 atoms): 784 s on 16 vCPUs (AMD EPYC).", "r²SCAN+rVV10 single point on a slab in our DFT code, with a search for lower electronic states, 2 runs (192 to 198 atoms): 957 to 2,328 s each on 16 vCPUs (AMD EPYC, Intel Xeon).", "optB88-vdW single point on a slab in our DFT code, with a search for lower electronic states, 2 runs (192 to 198 atoms): 286 to 366 s each on 16 vCPUs (AMD EPYC).", "RPBE single point on a slab in our DFT code, with a search for lower electronic states, 2 runs (192 to 198 atoms): 283 to 331 s each on 16 vCPUs (AMD EPYC, Intel Xeon).", "rev-vdW-DF2 single point on a slab in our DFT code, with a search for lower electronic states (192 atoms): 160 s on 16 vCPUs (AMD EPYC).", "rev-vdW-DF2 force constants of an adsorbate by finite differences in our DFT code (198 atoms): 5,796 s on 16 vCPUs (Intel Xeon)."]}